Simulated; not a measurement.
{"formula": "Ca2Rh2Sn", "space_group": "Immm", "property": "relaxed structure and formation energy", "method": {"name": "r²SCAN", "program": "dft", "known_error": "On alloys and other crystals with few anions or none in our tests, it missed measured formation enthalpies by 0.05 eV per atom and volumes by 1.5% on average. Its competing phases and elements may have used any of our builds. Put on one zero, their energies agreed within 0.13 meV per atom in nine of ten, but about one magnetic run in fifty ended in another state."}, "notes": ["A learned potential took the relaxation's first steps, and DFT finished it. No distortion of lower symmetry was looked for, except any that an order of spins or orbitals brings, so the crystal may be unstable against one.", "The values with spin–orbit coupling rest on a further run, with no atom moved. All the others leave it out.", "The hull is built from a list of measured and predicted phases of these elements, in the same method. Most of those were relaxed by a learned potential and then loosely by DFT, which in a few left the potential's cell as it was.", "In our tests the cohesive energies of 22 transition metals missed by 0.4 eV per atom on average, and a compound carries its elements' errors in proportion.", "The states at the Fermi level are averaged over about 0.1 eV.", "The formation energy is relative to fcc Ca, fcc Rh and grey Sn.", "r²SCAN puts grey tin, the reference for Sn, about 0.1 eV per atom too far below white tin, the metal (against the real difference in Mehl et al., arXiv:2010.07168). So a metal's formation energy can be about 0.1 eV too high for each Sn atom, as our fit to measured intermetallics also finds, with a wide scatter. That changes its energy above the hull only where elemental Sn is a competing phase."], "values": {"formation_energy_eV_per_atom": -0.629, "energy_above_hull_meV_per_atom": 37, "cohesive_energy_eV_per_atom": 4.29, "band_gap_eV": 0.0, "states_at_fermi_level_per_eV_per_atom": 0.64, "unenhanced_sommerfeld_coefficient_mJ_per_K2_per_mol_of_atoms": 1.5, "density_g_per_cm3": 6.11, "volume_Å3_per_atom": 22.01, "magnetic_order": "none", "formation_energy_with_spin_orbit_eV_per_atom": -0.627, "band_gap_with_spin_orbit_eV": 0.0, "states_at_fermi_level_with_spin_orbit_per_eV_per_atom": 0.64, "dimensions_of_bonding": 3, "is_polar": false, "nearest_neighbours_Å": {"Rh–Sn": 2.64, "Ca–Rh": 3.08}, "neighbours": {"Ca": "6 Rh (4 at 3.08 and 2 at 3.10 Å), 4 Sn (2 at 3.40 and 2 at 3.43 Å) and 5 Ca (1 at 3.60 and 4 at 3.71 Å)", "Rh": "2 Sn at 2.64 Å, 2 Rh at 2.68 and 3.16 Å and 6 Ca (4 at 3.08 and 2 at 3.10 Å)", "Sn": "4 Rh at 2.64 Å and 8 Ca (4 at 3.40 and 4 at 3.43 Å) [distorted icosahedron]"}, "lowest_mixture_of_other_formulas": [{"formula": "Ca3Rh2Sn2", "space_group": "Pbcm", "share_of_atoms": 0.7, "formation_energy_eV_per_atom": -0.76, "structure_is_from": "Alexandria"}, {"formula": "CaRh2", "space_group": "P6_3/mmc", "share_of_atoms": 0.3, "formation_energy_eV_per_atom": -0.448, "structure_is_by_analogy": true}], "energy_above_that_mixture_meV_per_atom": 37}, "structure": {"cell": {"a": 4.218, "b": 5.846, "c": 8.925}, "sites": [["Ca", "4i", 0, 0, 0.2985], ["Rh", "4g", 0, 0.2706, 0], ["Sn", "2b", 0, 0.5, 0.5]], "relaxed_in": "r²SCAN", "before_relaxation": {"source": "a calculated one from the Alexandria database", "space_group": "Immm", "cell": {"a": 4.247, "b": 5.9, "c": 8.95}, "sites": [["Ca", "4i", 0, 0, 0.2981], ["Rh", "4g", 0, 0.2717, 0], ["Sn", "2b", 0, 0.5, 0.5]]}}, "notes_on_the_results": {"notes": ["Another structure of this formula, one from OQMD in space group C2/c, lies 34 meV per atom below the crystal. That structure has a formation energy of −0.663 eV per atom and 22.2 Å³ per atom, and is listed with 10 atoms in its primitive cell. On its own mesh of k-points, that structure's gap is zero in r²SCAN.", "No lower state came from starting with parallel or opposed spins."]}, "run_times": {"relaxation_and_ground_state": ["The learned potential PET-MAD, first guess at the structure, which DFT may not use (5 atoms): 15 s on 4 vCPUs (AMD EPYC).", "r²SCAN single point, 9 runs: from 6 s (5 atoms, 288 k-points, light settings) to 15 s (5 atoms, 864 k-points) on 4 vCPUs (AMD EPYC), summing to 89 s.", "r²SCAN single point, 3 runs (10 atoms, 144 k-points, spin-polarised, light settings): 8 to 9 s each on 16 vCPUs (AMD EPYC), summing to 25 s.", "r²SCAN relaxation (5 atoms, 432 k-points, 7 steps): 18 s on 4 vCPUs (AMD EPYC).", "r²SCAN single point with band energies (5 atoms, 576 k-points, bands at 322 k-points): 19 s on 4 vCPUs (AMD EPYC).", "r²SCAN single point with density of states (5 atoms, 256 k-points, 2,048-point k-mesh for the density of states): 12 s on 4 vCPUs (AMD EPYC).", "r²SCAN+SOC single point with density of states (5 atoms, 256 k-points, 2,048-point k-mesh for the density of states): 23 s on 16 vCPUs (AMD EPYC).", "Together these used 23 vCPU-minutes."]}}